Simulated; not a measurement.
{"formula": "YMn2Si", "space_group": "R3m", "property": "magnetic ordering temperature, exchange couplings and magnons", "method": {"name": "r²SCAN linear response, with a classical Monte Carlo", "program": "The DFT code and UppASD 6.0.2"}, "notes": ["The spins are turned slightly, with all the electrons free to relax, and the energy is mapped on E = −Σ J e·e over pairs of unit vectors, so a positive J favours parallel spins.", "The Curie–Weiss temperature is much rougher than an ordering temperature, and can have the wrong sign where couplings compete.", "A coupling's neighbours are the number of such pairs that an atom of its first site has, on average.", "An element's sites are numbered as they come in the structure.", "The remaining notes are on the crystal's structure and ground state.", "r²SCAN can give a metal moments that are too large, or that the real one lacks, and can choose the wrong order.", "r²SCAN's large moments on Mn made several metals' volumes over 5% too large in our tests."], "caution": "Some of these results are doubtful; see the notes after them.", "values": {"neel_temperature_K": 970, "mean_field_temperature_K": 1960, "curie_weiss_temperature_K": -2050, "model_keeps_the_order": true, "magnon_bandwidth_meV": 330, "fastest_magnon_speed_km_per_s": 99, "mean_spins_with_what_they_induce_μB": {"Mn1": 3.31, "Mn2": 2.91}, "chief_couplings": [{"pair": "Mn1–Mn2", "distance_Å": 2.42, "neighbours": 3, "spins": "opposed", "J_meV": -186.1}, {"pair": "Mn1–Mn2", "distance_Å": 4.59, "neighbours": 1, "spins": "parallel", "J_meV": 27.0}, {"pair": "Mn1–Mn2", "distance_Å": 6.16, "neighbours": 6, "spins": "parallel", "J_meV": 9.9}, {"pair": "Mn1–Mn2", "distance_Å": 6.29, "neighbours": 6, "spins": "opposed", "J_meV": 7.8}, {"pair": "Mn1–Mn1", "distance_Å": 4.11, "neighbours": 6, "spins": "parallel", "J_meV": -10.1}, {"pair": "Mn2–Mn2", "distance_Å": 4.11, "neighbours": 6, "spins": "parallel", "J_meV": -31.1}]}, "structure": {"cell": {"a": 4.106, "c": 15.185}, "sites": [["Y", "3a", 0, 0, 0], ["Mn", "3a", 0, 0, 0.2011], ["Mn", "3a", 0, 0, 0.5034], ["Si", "3a", 0, 0, 0.7906]], "relaxed_in": "r²SCAN", "starting_structure": "a calculated one from the Alexandria database"}, "ground_state": {"method": "r²SCAN", "program": "dft", "energy_above_hull_meV_per_atom": 102, "magnetic_order": "antiferromagnetic"}, "notes_on_the_results": {"notes": ["In this calculation it is a metal.", "All of one atom's couplings add up to: Mn1 +548, Mn2 +461 meV. In such a sum each counts as positive where it favours this order. The model fades them out between 12 and 24 Å, and each sum is of the faded ones, though the chief couplings are given whole. In the model, parallel spins lie 525 meV per spin above this order, with the structure held.", "In the model this order is stable against every small turn, so no spiral, canting or other order lies lower.", "Couplings that oppose this order cancel 32% of those that favour it. The Monte Carlo's figure is sensitive to errors in that share.", "The magnons are from linear spin-wave theory without anisotropy. The long waves' speed in the slowest direction couldn't be settled. The higher magnons would be broadened by the electrons' spin flips.", "The response is on a k-mesh of 784 points, with a smearing of 0.1 eV.", "A metal's distant couplings converge slowly. In our test on 142 metals of up to 16 atoms, by the force theorem, a k-mesh 1.5 times as fine, with the couplings faded out by 36 Å, changed the mean-field temperature by a median 1%. It changed those stiffnesses and magnon speeds that we would give as values by a median 3%, and one in ten by over 14%, and it reversed the order's stability against small turns in 9 of the metals."]}, "run_times": {"this_property": ["r²SCAN single point (8 atoms, 98 k-points, spin-polarised, light settings): 6 s on 4 vCPUs (AMD EPYC).", "r²SCAN single point with exchange couplings (8 atoms, 784 k-points, spin-polarised): 30 min on 8 vCPUs (Intel Xeon).", "UppASD, classical Heisenberg Monte Carlo temperature scan with the model's ground state and spin waves (4 spins and 3,112 couplings per cell, supercells of some thousands of spins): 6.3 min on 4 vCPUs (AMD EPYC).", "Together these used 4.4 vCPU-hours."]}}